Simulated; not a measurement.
{"formula": "Y6P2NS3", "space_group": "C2/m", "property": "Bader charges", "method": {"name": "r²SCAN, with Bader's analysis of the density", "program": "our DFT code", "known_error": "In our tests on over 100 crystals, our DFT code's and VASP's mean charges of an element differed by 0.01 e in the median, and by about 0.3 e at most, in perchlorates, where our DFT code's match a calculation with all the electrons."}, "notes": ["A Bader charge is not an oxidation state: in a salt it's usually smaller, and in an alloy it also counts how the atoms share the space.", "Our own script averages the atoms' charges, and gives any maximum of the density on a bond between two like atoms of a non-metal or metalloid to those atoms.", "Electrons between the atoms, as in an electride, count as an atom's unless the density has a maximum there."], "structure": {"cell": {"a": 16.998, "b": 3.852, "c": 7.83, "beta": 103.95}, "sites": [["Y", "4i", 0.1497, 0, 0.0774], ["Y", "4i", 0.1666, 0, 0.579], ["Y", "4i", 0.4994, 0, 0.783], ["P", "4i", 0.3348, 0, 0.6698], ["N", "2a", 0, 0, 0], ["S", "2c", 0, 0, 0.5], ["S", "4i", 0.332, 0, 0.1646]], "relaxed_in": "r²SCAN", "starting_structure": "a calculated one from the Alexandria database"}, "values": {"mean_charges_e": {"Y": 1.8, "P": -2.02, "N": -2.07, "S": -1.56}, "mean_basin_volumes_Å3": {"Y": 14.9, "P": 28.8, "N": 18.9, "S": 27.6}}, "ground_state": {"method": "r²SCAN", "program": "our DFT code", "energy_above_hull_meV_per_atom": 55, "magnetic_order": "none"}, "run_times": {"this_property": ["Our DFT code, r²SCAN single point with Bader charges (12 atoms, 405 k-points): 15 s on 16 vCPUs (AMD EPYC)."]}}